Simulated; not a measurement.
{"material": "monolayer WSe₂ on HfSiS", "family": "contacts to monolayer semiconductors", "design": {"channel": "WSe2", "contact": "HfSiS", "face": null}, "system": "monolayer WSe₂ on HfSiS", "channel": "WSe₂", "contact": "HfSiS", "contact_structure": "ZrSiS type", "contact_face": "(001)", "method": "One unstrained sheet on a slab of the contact, relaxed in r²SCAN+rVV10 by our DFT code, with 0.1 eV of Gaussian smearing, from a structure that the learned potential PET-MAD had chosen and relaxed. The free sheet's HSE06 band edges, with spin–orbit shifts from r²SCAN in VASP, are placed by the electrostatic potential at the sheet's innermost atoms. The values are the cells' weighted mean.", "check_against_measurements": {"summary": "Against published spectra of 18 monolayers on clean conductors (such as those of Bruix et al.), hole barriers were 0.20 eV off (root mean square, and 0.64 at worst), and the change from one channel to another 0.13 eV off, while three monolayer transistors' electron barriers (Xing et al. and Liu et al.) were 0.16 to 0.63 eV under the calculated ones. The change from one contact to another is much less sure: in those spectra it was 0.23 eV off, no better than predicting no change (0.20), and in devices, mostly of thicker flakes that were calculated as one sheet, it was 0.34 eV off against 0.42, a gain that rests on one laboratory's series, with only 5 of 14 large calculated changes measured at half their size or more. One more measured contact gave no result, as its relaxation didn't settle. A later comparison, with one spectrum each of MoSSe, WSSe, PtTe₂, phosphorene, arsenene and PbI₂ (such as that of Sakano et al.), was worse: their hole barriers were 0.38 eV off (0.73 for phosphorene), and a change of channel 0.41 eV, against 0.73 for predicting none. Beyond those, only the dichalcogenides of Mo and W, PtSe₂, InSe and GaSe were compared. The other properties, the metallic compounds and most of the other contacts weren't.", "properties": {"electron barrier": {"bar": "missed, with an error of 0.23 eV in a change of contact in spectra, against 0.20 for predicting no change, though it met the bar in devices and, over all the spectra, for a change of channel", "least_change_taken_as_resolved": "0.45 eV"}, "hole barrier": {"bar": "missed, with an error of 0.23 eV in a change of contact in spectra, against 0.20 for predicting no change, though it met the bar in devices and, over all the spectra, for a change of channel", "least_change_taken_as_resolved": "0.45 eV"}}, "failed": {"a barrier's change between two contacts, against spectra": "an error in a change of 0.23 eV, against a bar of 0.40 and 0.20 for predicting no change, though it beat that against devices"}}, "limits": "This is an ideal, clean and static contact to an undoped sheet, unlike a metal that is evaporated straight onto one. The free sheet's edges are moved rigidly, which leaves out the contact's screening of the gap and the mixing of their states. Barriers read from transistors can be far lower. Only pure Fe, Co and Ni have spin, and no charge density wave is looked for, though a contact's free top layer can relax into one. The sheet can shift one thin slab's work function by up to about 0.3 eV.", "definitions": "The electron barrier is the sheet's conduction edge less the Fermi level, and the hole barrier the Fermi level less its valence edge. The spacing is between the two facing planes of atoms. The work of separation parts the two without letting either relax.", "free_sheet": {"structure": "2H", "lattice_A": [3.299, 3.299], "ionisation_energy_eV": 5.229, "electron_affinity_eV": 3.48}, "values": {"electron_barrier_eV": 1.24, "hole_barrier_eV": 0.509, "work_function_of_slab_underside_eV": 4.696, "vacuum_level_change_on_adding_sheet_eV": 0.033, "rigid_work_of_separation_J_per_m2": 0.303, "spacing_between_outer_planes_A": 3.427}, "cells": [{"contact_thickness": "2 layers", "contact_strains": [-0.0059, -0.0434], "area_A2": 141.36, "weight": 1, "values": {"electron_barrier_eV": 1.24, "hole_barrier_eV": 0.509, "work_function_of_slab_underside_eV": 4.696, "vacuum_level_change_on_adding_sheet_eV": 0.033, "rigid_work_of_separation_J_per_m2": 0.303, "spacing_between_outer_planes_A": 3.427}, "largest_force_eV_per_A": 0.006, "structure_from_learned_potential": {"cell_A": [[-9.896, 0.0, 0.0], [4.948, -14.284, 0.0], [0.0, 0.0, 35.327]], "symbols": ["W", "Se", "Se", "W", "Se", "Se", "W", "Se", "Se", "W", "Se", "Se", "W", "Se", "Se", "W", "Se", "Se", "W", "Se", "Se", "W", "Se", "Se", "W", "Se", "Se", "W", "Se", "Se", "W", "Se", "Se", "W", "Se", "Se", "W", "Se", "Se", "W", "Se", "Se", "W", "Se", "Se", "S", "S", "S", "S", "S", "S", "S", "S", "S", "S", "S", "S", "Hf", "Hf", "Hf", "Hf", "Hf", "Hf", "Hf", "Hf", "Hf", "Hf", "Hf", "Hf", "Si", "Si", "Si", "Si", "Si", "Si", "Si", "Si", "Si", "Si", "Si", "Si", "Si", "Si", "Si", "Si", "Si", "Si", "Si", "Si", "Si", "Si", "Si", "Si", "Hf", "Hf", "Hf", "Hf", "Hf", "Hf", "Hf", "Hf", "Hf", "Hf", "Hf", "Hf", "S", "S", "S", "S", "S", "S", "S", "S", "S", "S", "S", "S", "S", "S", "S", "S", "S", "S", "S", "S", "S", "S", "S", "S", "Hf", "Hf", "Hf", "Hf", "Hf", "Hf", "Hf", "Hf", "Hf", "Hf", "Hf", "Hf", "Si", "Si", "Si", "Si", "Si", "Si", "Si", "Si", "Si", "Si", "Si", "Si", "Si", "Si", "Si", "Si", "Si", "Si", "Si", "Si", "Si", "Si", "Si", "Si", "Hf", "Hf", "Hf", "Hf", "Hf", "Hf", "Hf", "Hf", "Hf", "Hf", "Hf", "Hf", "S", "S", "S", "S", "S", "S", "S", "S", "S", "S", "S", "S"], "positions_A": [[-8.268, -15.284, 26.652], [-8.267, -13.382, 28.32], [-8.262, -13.38, 24.99], [-9.916, -12.431, 26.656], [-9.916, -10.526, 28.323], [-9.914, -10.53, 24.994], [-11.565, -9.573, 26.658], [-11.57, -7.666, 28.322], [-11.555, -7.669, 24.997], [-13.216, -6.711, 26.648], [-13.22, -4.808, 28.315], [-13.204, -4.806, 24.982], [-4.968, -15.278, 26.665], [-4.968, -13.373, 28.325], [-4.966, -13.373, 24.997], [-6.619, -12.424, 26.657], [-6.615, -10.519, 28.32], [-6.616, -10.52, 24.99], [-8.268, -9.572, 26.658], [-8.261, -7.666, 28.322], [-8.273, -7.669, 24.996], [-9.916, -6.716, 26.666], [-9.916, -4.807, 28.327], [-9.914, -4.811, 25.008], [-11.567, -3.854, 26.66], [-11.569, -1.95, 28.324], [-11.554, -1.948, 24.998], [-1.668, -15.284, 26.651], [-1.669, -13.382, 28.32], [-1.67, -13.38, 24.989], [-3.318, -12.424, 26.657], [-3.321, -10.519, 28.32], [-3.316, -10.52, 24.99], [-4.968, -9.564, 26.65], [-4.968, -7.661, 28.313], [-4.966, -7.661, 24.978], [-6.617, -6.711, 26.648], [-6.612, -4.808, 28.315], [-6.624, -4.806, 24.981], [-8.266, -3.854, 26.66], [-8.263, -1.95, 28.324], [-8.275, -1.948, 24.997], [-4.968, -3.855, 26.642], [-4.968, -1.955, 28.313], [-4.966, -1.952, 24.977], [-7.417, -2.384, 21.519], [-0.0, -14.281, 21.531], [-4.948, -4.762, 21.526], [-2.479, -2.384, 21.519], [0.001, -0.009, 21.518], [-4.948, -9.526, 21.528], [-2.478, -7.138, 21.518], [0.001, -4.761, 21.501], [-2.473, -11.903, 21.53], [0.0, -9.513, 21.521], [2.478, -7.139, 21.518], [2.473, -11.903, 21.529], [-4.947, -2.381, 20.506], [2.475, -14.284, 20.505], [-2.475, -4.762, 20.501], [0.001, -2.382, 20.499], [-7.42, -0.0, 20.505], [-2.474, -9.523, 20.504], [0.001, -7.142, 20.498], [-7.419, -4.762, 20.501], [0.001, -11.902, 20.505], [2.477, -9.523, 20.504], [-4.947, -7.143, 20.506], [-4.947, -11.906, 20.504], [-6.185, -1.189, 18.365], [1.236, -13.093, 18.366], [-3.712, -3.57, 18.364], [-1.238, -1.19, 18.364], [-3.711, -13.093, 18.366], [-3.712, -8.332, 18.364], [-1.238, -5.951, 18.362], [1.238, -3.57, 18.362], [-1.238, -10.712, 18.366], [1.237, -8.332, 18.364], [-6.184, -5.952, 18.364], [-6.185, -10.713, 18.366], [-6.184, -3.57, 18.364], [-3.712, -1.189, 18.365], [-3.712, -5.951, 18.364], [-1.238, -3.57, 18.363], [-8.658, -1.189, 18.364], [-3.711, -10.712, 18.366], [-1.237, -8.331, 18.364], [1.238, -5.95, 18.362], [-1.236, -13.092, 18.366], [1.238, -10.712, 18.366], [-6.185, -8.332, 18.365], [3.711, -13.093, 18.366], [-7.422, -2.381, 16.219], [0.0, -14.284, 16.219], [-4.948, -4.761, 16.219], [-2.474, -2.381, 16.219], [0.0, 0.0, 16.219], [-4.948, -9.523, 16.219], [-2.474, -7.142, 16.219], [0.0, -4.761, 16.219], [-2.474, -11.903, 16.219], [0.0, -9.523, 16.219], [2.474, -7.142, 16.219], [2.474, -11.903, 16.219], [-4.948, -2.381, 15.271], [2.474, -14.284, 15.271], [-2.474, -4.761, 15.271], [0.0, -2.381, 15.271], [-7.422, 0.0, 15.271], [-2.474, -9.523, 15.271], [0.0, -7.142, 15.271], [-7.422, -4.761, 15.271], [0.0, -11.903, 15.271], [2.474, -9.523, 15.271], [-4.948, -7.142, 15.271], [-4.948, -11.903, 15.271], [-7.422, -2.381, 13.256], [0.0, -14.284, 13.256], [-4.948, -4.761, 13.256], [-2.474, -2.381, 13.256], [0.0, 0.0, 13.256], [-4.948, -9.523, 13.256], [-2.474, -7.142, 13.256], [0.0, -4.761, 13.256], [-2.474, -11.903, 13.256], [0.0, -9.523, 13.256], [2.474, -7.142, 13.256], [2.474, -11.903, 13.256], [-4.948, -2.381, 12.31], [2.474, -14.284, 12.31], [-2.474, -4.761, 12.31], [0.0, -2.381, 12.31], [-7.422, 0.0, 12.31], [-2.474, -9.523, 12.31], [0.0, -7.142, 12.31], [-7.422, -4.761, 12.31], [0.0, -11.903, 12.31], [2.474, -9.523, 12.31], [-4.948, -7.142, 12.31], [-4.948, -11.903, 12.31], [-6.185, -1.19, 10.16], [1.237, -13.094, 10.16], [-3.711, -3.571, 10.16], [-1.237, -1.19, 10.16], [-3.711, -13.094, 10.16], [-3.711, -8.332, 10.16], [-1.237, -5.952, 10.16], [1.237, -3.571, 10.16], [-1.237, -10.713, 10.16], [1.237, -8.332, 10.16], [-6.185, -5.952, 10.16], [-6.185, -10.713, 10.16], [-6.185, -3.571, 10.16], [-3.711, -1.19, 10.16], [-3.711, -5.952, 10.16], [-1.237, -3.571, 10.16], [-8.659, -1.19, 10.16], [-3.711, -10.713, 10.16], [-1.237, -8.332, 10.16], [1.237, -5.952, 10.16], [-1.237, -13.094, 10.16], [1.237, -10.713, 10.16], [-6.185, -8.332, 10.16], [3.711, -13.094, 10.16], [-7.422, -2.381, 8.025], [0.0, -14.284, 8.025], [-4.948, -4.761, 8.025], [-2.474, -2.381, 8.025], [0.0, 0.0, 8.025], [-4.948, -9.523, 8.025], [-2.474, -7.142, 8.025], [0.0, -4.761, 8.025], [-2.474, -11.903, 8.025], [0.0, -9.523, 8.025], [2.474, -7.142, 8.025], [2.474, -11.903, 8.025], [-4.948, -2.381, 7.0], [2.474, -14.284, 7.0], [-2.474, -4.761, 7.0], [0.0, -2.381, 7.0], [-7.422, 0.0, 7.0], [-2.474, -9.523, 7.0], [0.0, -7.142, 7.0], [-7.422, -4.761, 7.0], [0.0, -11.903, 7.0], [2.474, -9.523, 7.0], [-4.948, -7.142, 7.0], [-4.948, -11.903, 7.0]]}, "structure_after_dft": {"cell_A": [[-9.896, 0.0, 0.0], [4.948, -14.284, 0.0], [0.0, 0.0, 35.327]], "symbols": ["W", "Se", "Se", "W", "Se", "Se", "W", "Se", "Se", "W", "Se", "Se", "W", "Se", "Se", "W", "Se", "Se", "W", "Se", "Se", "W", "Se", "Se", "W", "Se", "Se", "W", "Se", "Se", "W", "Se", "Se", "W", "Se", "Se", "W", "Se", "Se", "W", "Se", "Se", "W", "Se", "Se", "S", "S", "S", "S", "S", "S", "S", "S", "S", "S", "S", "S", "Hf", "Hf", "Hf", "Hf", "Hf", "Hf", "Hf", "Hf", "Hf", "Hf", "Hf", "Hf", "Si", "Si", "Si", "Si", "Si", "Si", "Si", "Si", "Si", "Si", "Si", "Si", "Si", "Si", "Si", "Si", "Si", "Si", "Si", "Si", "Si", "Si", "Si", "Si", "Hf", "Hf", "Hf", "Hf", "Hf", "Hf", "Hf", "Hf", "Hf", "Hf", "Hf", "Hf", "S", "S", "S", "S", "S", "S", "S", "S", "S", "S", "S", "S", "S", "S", "S", "S", "S", "S", "S", "S", "S", "S", "S", "S", "Hf", "Hf", "Hf", "Hf", "Hf", "Hf", "Hf", "Hf", "Hf", "Hf", "Hf", "Hf", "Si", "Si", "Si", "Si", "Si", "Si", "Si", "Si", "Si", "Si", "Si", "Si", "Si", "Si", "Si", "Si", "Si", "Si", "Si", "Si", "Si", "Si", "Si", "Si", "Hf", "Hf", "Hf", "Hf", "Hf", "Hf", "Hf", "Hf", "Hf", "Hf", "Hf", "Hf", "S", "S", "S", "S", "S", "S", "S", "S", "S", "S", "S", "S"], "positions_A": [[-8.265, -15.284, 26.624], [-8.265, -13.382, 28.292], [-8.262, -13.38, 24.96], [-9.915, -12.433, 26.629], [-9.915, -10.529, 28.297], [-9.915, -10.531, 24.97], [-11.563, -9.572, 26.633], [-11.57, -7.666, 28.299], [-11.552, -7.669, 24.971], [-13.211, -6.711, 26.621], [-13.219, -4.809, 28.287], [-13.201, -4.806, 24.954], [-4.967, -15.275, 26.641], [-4.967, -13.367, 28.3], [-4.967, -13.369, 24.972], [-6.618, -12.421, 26.63], [-6.613, -10.517, 28.293], [-6.619, -10.516, 24.96], [-8.267, -9.572, 26.633], [-8.259, -7.666, 28.299], [-8.278, -7.668, 24.97], [-9.915, -6.714, 26.645], [-9.915, -4.804, 28.306], [-9.915, -4.81, 24.985], [-11.563, -3.853, 26.637], [-11.568, -1.946, 28.3], [-11.552, -1.947, 24.972], [-1.669, -15.285, 26.624], [-1.668, -13.383, 28.292], [-1.672, -13.38, 24.96], [-3.316, -12.421, 26.63], [-3.321, -10.517, 28.293], [-3.315, -10.517, 24.96], [-4.967, -9.564, 26.622], [-4.967, -7.66, 28.284], [-4.966, -7.659, 24.949], [-6.619, -6.711, 26.62], [-6.611, -4.809, 28.287], [-6.629, -4.806, 24.953], [-8.267, -3.853, 26.636], [-8.262, -1.947, 28.3], [-8.278, -1.947, 24.971], [-4.967, -3.858, 26.613], [-4.967, -1.957, 28.283], [-4.966, -1.953, 24.948], [-7.416, -2.384, 21.531], [-0.0, -14.28, 21.546], [-4.948, -4.76, 21.54], [-2.481, -2.384, 21.53], [0.0, -0.012, 21.533], [-4.948, -9.527, 21.548], [-2.481, -7.138, 21.532], [0.0, -4.761, 21.515], [-2.474, -11.904, 21.545], [0.0, -9.512, 21.536], [2.481, -7.138, 21.533], [2.474, -11.904, 21.545], [-4.948, -2.381, 20.508], [2.473, -14.285, 20.507], [-2.476, -4.761, 20.502], [0.0, -2.381, 20.499], [-7.421, -0.0, 20.507], [-2.475, -9.522, 20.508], [0.0, -7.141, 20.5], [-7.42, -4.761, 20.502], [0.0, -11.903, 20.509], [2.475, -9.522, 20.508], [-4.948, -7.142, 20.509], [-4.948, -11.904, 20.51], [-6.185, -1.19, 18.36], [1.237, -13.093, 18.362], [-3.712, -3.571, 18.358], [-1.238, -1.19, 18.359], [-3.711, -13.094, 18.361], [-3.712, -8.333, 18.361], [-1.238, -5.952, 18.357], [1.238, -3.571, 18.357], [-1.237, -10.713, 18.362], [1.238, -8.333, 18.359], [-6.184, -5.952, 18.359], [-6.185, -10.713, 18.362], [-6.184, -3.571, 18.358], [-3.712, -1.19, 18.36], [-3.712, -5.952, 18.359], [-1.238, -3.571, 18.357], [-8.658, -1.19, 18.359], [-3.711, -10.713, 18.362], [-1.238, -8.333, 18.359], [1.238, -5.952, 18.357], [-1.237, -13.093, 18.362], [1.237, -10.713, 18.362], [-6.185, -8.333, 18.361], [3.711, -13.094, 18.361], [-7.422, -2.381, 16.195], [0.0, -14.284, 16.195], [-4.948, -4.761, 16.195], [-2.474, -2.381, 16.195], [0.0, 0.0, 16.195], [-4.948, -9.523, 16.195], [-2.474, -7.142, 16.195], [0.0, -4.761, 16.195], [-2.474, -11.903, 16.195], [0.0, -9.523, 16.195], [2.474, -7.142, 16.195], [2.474, -11.903, 16.195], [-4.948, -2.381, 15.269], [2.474, -14.284, 15.269], [-2.474, -4.761, 15.269], [0.0, -2.381, 15.269], [-7.422, 0.0, 15.269], [-2.474, -9.523, 15.269], [0.0, -7.142, 15.269], [-7.422, -4.761, 15.269], [0.0, -11.903, 15.269], [2.474, -9.523, 15.269], [-4.948, -7.142, 15.269], [-4.948, -11.903, 15.269], [-7.422, -2.381, 13.283], [0.0, -14.284, 13.283], [-4.948, -4.761, 13.283], [-2.474, -2.381, 13.283], [0.0, 0.0, 13.283], [-4.948, -9.523, 13.283], [-2.474, -7.142, 13.283], [0.0, -4.761, 13.283], [-2.474, -11.903, 13.283], [0.0, -9.523, 13.283], [2.474, -7.142, 13.283], [2.474, -11.903, 13.283], [-4.948, -2.381, 12.357], [2.474, -14.284, 12.357], [-2.474, -4.761, 12.357], [0.0, -2.381, 12.357], [-7.422, 0.0, 12.357], [-2.474, -9.523, 12.357], [0.0, -7.142, 12.357], [-7.422, -4.761, 12.357], [0.0, -11.903, 12.357], [2.474, -9.523, 12.357], [-4.948, -7.142, 12.357], [-4.948, -11.903, 12.357], [-6.185, -1.19, 10.192], [1.237, -13.094, 10.192], [-3.711, -3.571, 10.192], [-1.237, -1.19, 10.192], [-3.711, -13.094, 10.192], [-3.711, -8.332, 10.192], [-1.237, -5.952, 10.192], [1.237, -3.571, 10.192], [-1.237, -10.713, 10.192], [1.237, -8.332, 10.192], [-6.185, -5.952, 10.192], [-6.185, -10.713, 10.192], [-6.185, -3.571, 10.192], [-3.711, -1.19, 10.192], [-3.711, -5.952, 10.192], [-1.237, -3.571, 10.192], [-8.659, -1.19, 10.192], [-3.711, -10.713, 10.192], [-1.237, -8.332, 10.192], [1.237, -5.952, 10.192], [-1.237, -13.094, 10.192], [1.237, -10.713, 10.192], [-6.185, -8.332, 10.192], [3.711, -13.094, 10.192], [-7.422, -2.381, 8.046], [0.0, -14.284, 8.046], [-4.948, -4.761, 8.046], [-2.474, -2.381, 8.046], [0.0, 0.0, 8.046], [-4.948, -9.523, 8.046], [-2.474, -7.142, 8.046], [0.0, -4.761, 8.046], [-2.474, -11.903, 8.046], [0.0, -9.523, 8.046], [2.474, -7.142, 8.046], [2.474, -11.903, 8.046], [-4.948, -2.381, 7.01], [2.474, -14.284, 7.01], [-2.474, -4.761, 7.01], [0.0, -2.381, 7.01], [-7.422, 0.0, 7.01], [-2.474, -9.523, 7.01], [0.0, -7.142, 7.01], [-7.422, -4.761, 7.01], [0.0, -11.903, 7.01], [2.474, -9.523, 7.01], [-4.948, -7.142, 7.01], [-4.948, -11.903, 7.01]]}}], "run_times": ["starting structure from the learned potential PET-MAD (189 atoms): 72 s on 16 vCPUs (AMD EPYC).", "r²SCAN+rVV10 relaxation in our DFT code (189 atoms): 1,554 s on 60 vCPUs (AMD EPYC).", "r²SCAN+rVV10 single point in our DFT code (189 atoms): 536 s on 60 vCPUs (AMD EPYC).", "r²SCAN+rVV10 single points on the whole and its two parts in our DFT code (189 atoms): 271 s on 60 vCPUs (AMD EPYC)."]}